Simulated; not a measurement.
{"formula": "InNbO4", "space_group": "Pnc2", "property": "Seebeck coefficient against doping and temperature", "of": {"carriers": "electrons"}, "method": {"name": "Boltzmann equation at a constant relaxation time, on r²SCAN's bands with spin–orbit coupling", "program": "The DFT code and BoltzTraP2 26.3.1", "known_error": "In our only tests with gaps over 1 eV in r²SCAN, on three oxides and TiCoSb, whose gaps reach 2.2 eV, it fell short of all 14 measured coefficients, typically by a third."}, "notes": ["BoltzTraP2 interpolated the bands from 233 k-points that symmetry leaves distinct, and misses further points near the edges by about 1 meV.", "Each mass is that of one parabolic band with as many electrons and the same conductivity or Seebeck coefficient.", "The values without an axis are for grains of all orientations side by side.", "While one sign of carrier conducts, the coefficient depends on how the relaxation time changes with energy, and not on its length. The second set of values has scattering in proportion to the density of states, which in doped crystals missed measurements by more, nearly always falling short, and sometimes had the wrong sign.", "Doping only moves the Fermi level in the static crystal's bands, which is crude at 10²¹ per cm³. Phonon drag and polarons are left out, and whether the crystal can be so doped or so heated isn't calculated.", "The remaining notes are on the crystal's structure and ground state.", "In a wide-gap oxide of Ti, V, Nb, Ta, Mo or W, the gap in r²SCAN is typically 0 to 15% below the measured edge of absorption, by our tests."], "caution": "Some of these results are doubtful; see the notes after them.", "structure": {"cell": {"a": 5.2, "b": 4.831, "c": 5.808}, "sites": [["In", "2a", 0, 0, 0], ["Nb", "2b", 0.5, 0, 0.3729], ["O", "4c", 0.1947, 0.2097, 0.2873], ["O", "4c", 0.3434, 0.7424, 0.5695]], "relaxed_in": "r²SCAN", "starting_structure": "a guess, made by putting other elements into a known structure and scaling its cell"}, "values": {"net_doping_per_cm3": [1e+18, 1e+19, 1e+20, 1e+21], "seebeck_coefficient_microvolt_per_K": {"300 K": [-737, -539, -343, -162], "600 K": [-808, -610, -411, -214], "900 K": [-838, -640, -441, -242]}, "seebeck_coefficient_with_scattering_by_density_of_states_microvolt_per_K": {"300 K": [-638, -440, -248, -98], "600 K": [-755, -557, -360, -173], "900 K": [-809, -610, -413, -219]}, "seebeck_coefficient_by_axis_microvolt_per_K": {"a": {"300 K": [-781, -583, -386, -195], "600 K": [-834, -636, -437, -237], "900 K": [-854, -655, -457, -256]}, "b": {"300 K": [-724, -526, -331, -152], "600 K": [-796, -598, -400, -203], "900 K": [-826, -628, -430, -231]}, "c": {"300 K": [-716, -518, -323, -140], "600 K": [-791, -593, -395, -199], "900 K": [-833, -635, -437, -240]}}, "conductivity_over_relaxation_time_1e18_per_ohm_m_s": {"300 K": [0.0098, 0.098, 0.96, 8.4], "600 K": [0.0066, 0.066, 0.65, 6.0], "900 K": [0.0049, 0.049, 0.48, 4.6]}, "conductivity_over_relaxation_time_by_axis_1e18_per_ohm_m_s": {"a": {"300 K": [0.0074, 0.074, 0.75, 7.6], "600 K": [0.0067, 0.067, 0.66, 6.5], "900 K": [0.0054, 0.054, 0.54, 5.2]}, "b": {"300 K": [0.015, 0.15, 1.4, 12], "600 K": [0.0091, 0.091, 0.9, 8.1], "900 K": [0.0063, 0.063, 0.63, 5.9]}, "c": {"300 K": [0.007, 0.07, 0.68, 5.5], "600 K": [0.004, 0.04, 0.39, 3.5], "900 K": [0.0028, 0.028, 0.28, 2.6]}}, "fermi_level_above_the_conduction_band_bottom_eV": {"300 K": [-0.15, -0.09, -0.03, 0.04], "600 K": [-0.38, -0.26, -0.14, -0.01], "900 K": [-0.62, -0.44, -0.26, -0.07]}, "conductivity_mass_in_electron_masses": {"300 K": [2.9, 2.9, 2.9, 3.4], "600 K": [4.3, 4.3, 4.3, 4.7], "900 K": [5.8, 5.8, 5.8, 6.2]}, "seebeck_mass_in_electron_masses": {"300 K": [6.6, 6.6, 6.7, 6.9], "600 K": [5.7, 5.7, 5.7, 5.4], "900 K": [4.8, 4.8, 4.8, 4.6]}, "highest_power_factor_over_relaxation_time_1e10_W_per_m_K2_s": {"300 K": 22, "600 K": 28, "900 K": 27}, "doping_at_that_power_factor_per_cm3": {"300 K": 9e+20, "600 K": 1e+21, "900 K": 1e+21}, "seebeck_coefficient_at_that_power_factor_microvolt_per_K": {"300 K": -168, "600 K": -214, "900 K": -242}, "gap_of_these_bands_eV": 3.8}, "ground_state": {"method": "r²SCAN", "program": "dft", "energy_above_hull_meV_per_atom": 24, "magnetic_order": "none"}, "notes_on_the_results": {"notes": ["The bands have a gap of 3.80 eV, against a gap of 3.83 eV without spin–orbit coupling.", "Within 0.3 eV of their bottom, the conduction bands have minima at a point near k = (0.21, 0.25, 0) (2 valleys, in one spin–orbit branch), at a point near k = (0.31, 0.18, 0.5) (4 valleys, in one spin–orbit branch, 0.03 eV higher), at a point near k = (0.03, 0, 0.29) (2 valleys, 0.04 eV higher), at a point near k = (0, 0.23, 0) (2 valleys, in one spin–orbit branch, 0.05 eV higher) and further off at other points. Here k is in the reciprocal axes of the conventional cell. Valleys with a barrier of under 15 meV between them count as one. Where the coupling parts the spins, a valley that is named for a point may lie beside it.", "The highest power factor is sought among the dopings of 10¹⁷ to 10²¹ per cm³ that give the coefficient the carriers' own sign, and leave the Fermi level within 0.5 eV of the gap. At 600 and 900 K it is still rising at one of those limits.", "The remaining notes are on the crystal's structure and ground state.", "The crystal lies 24 meV per atom above another structure of this formula, a measured one (COD 1524100) in space group P2/c."]}, "run_times": {"this_property": ["r²SCAN+SOC single point with band energies, 2 runs (12 atoms, 72 k-points): 16 s (bands at 63 k-points) and 40 s (bands at 206 k-points) on 16 vCPUs (AMD EPYC).", "BoltzTraP2, band interpolation and Boltzmann transport (12 atoms, 28 bands, 233 irreducible k-points): 12 s on 4 vCPUs (AMD EPYC).", "BoltzTraP2, band interpolation and search for valleys (12 atoms, 28 bands, 233 irreducible k-points): 4 s on 4 vCPUs (AMD EPYC).", "Together these used 16 vCPU-minutes."]}}